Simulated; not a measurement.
{"formula": "FePt5", "space_group": "P-62m", "property": "electric field gradients and quadrupole couplings", "method": {"name": "r²SCAN", "program": "dft", "known_error": "These runs use the DFT code's usual PAW data, as the ground state did."}, "notes": ["The gradients are for atoms at rest. Vzz is the tensor's principal value of largest size. A site's number counts its element's sites in the structure's order.", "Spin–orbit coupling is left out, which can move the gradients at and beside Pt. In our tests it moved some heavy elements' by next to nothing, and Bi's in Bi₂Se₃ by over half.", "The gradients are those of the magnetic state, whose order, uneven filling of the orbitals or slight distortion can give a site a gradient or an asymmetry that the structure's symmetry forbids. Where it makes a site's atoms differ, the largest is given.", "The remaining notes are on the crystal's structure and ground state.", "r²SCAN puts the magnetic metals Cr, Fe and Co too low in energy beside many of their compounds, so one that has been made can seem unstable, most of all where that element is among its competing phases.", "r²SCAN can give a metal moments that are too large, or that the real one lacks, and can choose the wrong order."], "caution": "Some of these results are doubtful; see the notes after them.", "values": {"sites": {"Fe": {"Vzz_1e21_V_per_m2": 1.32, "asymmetry": 0.0}, "Pt1": {"Vzz_1e21_V_per_m2": 0.94, "asymmetry": 0.0, "Vzz_axis": "along c"}, "Pt2": {"Vzz_1e21_V_per_m2": 3.61, "asymmetry": 0.02, "Vzz_axis": "at right angles to c (towards a neighbouring Pt)"}}}, "structure": {"cell": {"a": 4.789, "c": 4.523}, "sites": [["Fe", "1a", 0, 0, 0], ["Pt", "2c", "1/3", "2/3", 0], ["Pt", "3g", 0.3325, 0, 0.5]], "relaxed_in": "r²SCAN", "starting_structure": "a calculated one from the Alexandria database"}, "ground_state": {"method": "r²SCAN", "program": "dft", "energy_above_hull_meV_per_atom": 82, "magnetic_order": "ferromagnetic"}, "notes_on_the_results": {"notes": ["By Löwdin's projections in the DFT code, Pt1's d orbitals hold 9.05 electrons, and dxy + dx²−y² − (dxz + dyz)/2 − dz² is +0.08, with z along the axis of Vzz; Pt2's d orbitals hold 8.98 electrons, and dxy + dx²−y² − (dxz + dyz)/2 − dz² is +0.07, with z along the axis of Vzz. These counts move charge from anions to cations, so they compare only between sites with like neighbours, and to about 0.03 electron. A positive imbalance makes Vzz more positive, but uneven p orbitals, which aren't counted, often outweigh it.", "The gradient at Pt1 and Pt2 is what is left of large parts that cancel.", "At Fe, a coarser mesh of k-points may change the gradient by up to a quarter, or by 0.04 × 10²¹ V/m² where it is small.", "We haven't compared a gradient at Pt1 and Pt2 with measurement, so the known error doesn't cover it.", "The remaining notes are on the crystal's structure and ground state.", "The crystal lies 82 meV per atom above another structure of this formula, one from OQMD in space group Cmmm."]}, "run_times": {"this_property": ["r²SCAN single point with electric field gradients (6 atoms, 5,202 k-points, spin-polarised): 2.8 min on 4 vCPUs (Intel Xeon).", "r²SCAN single point with electric field gradients on a coarser k-mesh as a check (6 atoms, 2,366 k-points, spin-polarised): 86 s on 4 vCPUs (Intel Xeon).", "r²SCAN single point (6 atoms, 11×11×11 k-mesh, spin-polarised): 57 s on 4 vCPUs (AMD EPYC).", "Together these used 21 vCPU-minutes."]}}